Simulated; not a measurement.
{"formula": "MgGa2GeN4", "space_group": "I-42m", "property": "piezoelectric response", "method": {"name": "r²SCAN, from the Berry phases and stresses of strained cells, the Born charges and the vibrations at Γ, at 0 K", "program": "dft", "known_error": "In our tests of r²SCAN on three crystals like wurtzite, d₃₃ was 2 to 20% from the measured one, and a soft crystal's coefficients, or those whose electrons' and atoms' parts largely cancel, can be much further off."}, "notes": ["The coefficients are the independent ones of one domain, in Voigt's notation, with x along a and y in the plane of a and b. e is for a held strain, and d for a free crystal.", "The remaining notes are on the crystal's structure and ground state.", "The gap in r²SCAN is typically 20 to 30% too narrow, by our tests."], "values": {"largest_longitudinal_e_C_per_m2": 0.55, "largest_longitudinal_d_pC_per_N": 1.9, "largest_shear_d_pC_per_N": 4.2, "size_of_hydrostatic_d_pC_per_N": 0.0, "largest_longitudinal_g_mV_m_per_N": 22.5, "largest_thickness_coupling_k2_percent": 1.0, "largest_shear_thickness_coupling_k2_percent": 2.1, "largest_clamped_film_e31f_C_per_m2": 0.58, "largest_harvesting_figure_GPa": 3.9, "e_C_per_m2": {"e14": -0.43, "e36": -0.58}, "d_pC_per_N": {"d14": -2.8, "d36": -4.2}, "elastic_constants_GPa": {"C11": 267, "C12": 133, "C13": 148, "C33": 242, "C44": 152, "C66": 138}}, "structure": {"cell": {"a": 4.574, "c": 8.815}, "sites": [["Mg", "2a", 0, 0, 0], ["Ga", "4d", 0, 0.5, 0.25], ["Ge", "2b", 0, 0, 0.5], ["N", "8i", 0.2319, 0.2319, 0.3742]], "relaxed_in": "r²SCAN", "starting_structure": "a calculated one from the Alexandria database"}, "ground_state": {"method": "r²SCAN", "program": "dft", "energy_above_hull_meV_per_atom": 24, "magnetic_order": "none"}, "notes_on_the_results": {"notes": ["The longitudinal e is largest in size along (x, y, z) = (0.58, 0.58, 0.58), at −0.55 C/m². Of that, +0.85 comes from the electrons with the atoms held, and −1.40 from the atoms' shifts, to which the vibration at 564 cm⁻¹ (85% N, by kinetic energy) gives −0.73.", "A plate's most nearly longitudinal thickness vibration has a coupling k² of up to 1.0%, with the plate's normal along (x, y, z) = (0.58, 0.58, 0.57). Along it, the static permittivity with the cell held is 9.3, and the stiffness against stretching is 378 GPa. A shear thickness vibration's k² is up to 2.1%, with the normal along (x, y, z) = (0.72, 0.00, 0.69). Its motion is along (x, y, z) = (0.00, 1.00, 0.00), with an e of 0.50 C/m² in size and a stiffness at zero field of 145 GPa. The static permittivity along that normal is 9.4.", "In a film that its substrate holds in the plane, the transverse coefficient e₃₁,f, which is the charge on its faces for a stretch in the plane, is up to 0.58 C/m² in size, with the film's normal along c. With that normal, e₃₁,f is −0.58 C/m² for a stretch along (x, y, z) = (0.71, 0.71, 0.00), against +0.58 for one across that. Of the −0.58, +0.74 comes from the electrons with the atoms held, and −1.32 from the atoms' shifts, to which the vibration at 535 cm⁻¹ (76% N and 14% Mg, by kinetic energy) gives −1.06. The harvesting figure e₃₁,f²/ε is up to 3.9 GPa, with the normal along c, where the film's relative permittivity is 9.7.", "In size, the largest longitudinal d is 1.9 pC/N, along (x, y, z) = (0.58, 0.58, 0.58). The largest voltage coefficient g of a plate with electrodes on its faces, which is d over the free crystal's permittivity, both along its normal, is 22.5 mV m/N, along (x, y, z) = (0.58, 0.58, 0.57). The largest shear coefficient of any cut is 4.2 pC/N in size, with the field along c, and the shear in the plane normal to the field. The crystal isn't polar, so an equal pressure on all sides gives no polarisation."]}, "run_times": {"this_property": ["r²SCAN DFPT Γ-point phonons, permittivity and Born charges with their ground state (8 atoms, 147 k-points, further k-points of its own for the field's response): 18 s on 16 vCPUs (AMD EPYC).", "r²SCAN single point with Berry-phase polarisation, 5 runs (8 atoms, 6×6×6 k-mesh): 14 to 26 s each on 4 vCPUs (AMD EPYC), summing to 1.8 min.", "Together these used 12 vCPU-minutes."]}}